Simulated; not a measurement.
{"formula": "BaAg2InTe4", "space_group": "I-42m", "property": "orbital make-up of the electronic states", "method": {"name": "r²SCAN+rVV10, with Löwdin's projections of the states", "program": "our DFT code", "known_error": "In our tests on 61 crystals, our DFT code and VASP agreed within 0.05 eV on a centre and 1 point on a share nine times in ten, but another choice of orbitals often changes a share by 10 to 60% of itself, and typically moves a centre by 0.1 eV, or by 0.3 for an early metal's d and 0.7 for a metal's p."}, "notes": ["Our DFT code projects the states on free atoms' orbitals, made orthogonal by Löwdin's method, and our own script averages over energy, so counts and shares are approximate.", "A shell's centre is the mean energy of the middle 80% of its filled states, over all its element's atoms, and its marks are the means around their 10% and 90% points. Its count includes its share of the bonds, so a formally empty shell has one too.", "Energies are from the Fermi level, and states are counted down to −12 eV, or −17 for Ba 5p, In 5s, In 5p, Te 5s and Te 5p. A shell may have gaps between its marks, so its centre is a mean and needn't be a level. Weight in a distant band can pull a mark far out, and the centre too.", "Densities of states are of both spins, and are converged to about 5%, except beside narrow peaks and in dips. Those at the Fermi level are averaged over about 0.1 eV, so beside a steep edge they take in its tail.", "The rest of the states lies in shells that aren't named, such as most elements' outer s, or in no orbital, as between the atoms. Most metals' empty p shells aren't projected on, so their neighbours' counts and shares take in part of that weight.", "The empty d shell of Ba is projected on for the shares, and not for the counts.", "The d shell of Ba is wide enough to take in part of the neighbours' states, so its weight at the Fermi level can be too high.", "These states are calculated without spin–orbit coupling, which would split Ba 5p, In 5p and Te 5p."], "structure": {"cell": {"a": 7.737, "c": 8.678}, "sites": [["Ag", "4d", 0, 0.5, 0.25], ["Ba", "2a", 0, 0, 0], ["In", "2b", 0, 0, 0.5], ["Te", "8i", 0.2095, 0.2095, 0.3146]], "relaxed_in": "r²SCAN+rVV10", "starting_structure": "a calculated one from the Alexandria database"}, "values": {"filled_shells": {"Ag 4d": {"electrons_per_atom": 9.8, "centre_eV": -4.23, "lower_mark_eV": -4.9, "upper_mark_eV": -3.0}, "Ba 5p": {"electrons_per_atom": 6.0, "centre_eV": -13.22, "lower_mark_eV": -13.3, "upper_mark_eV": -12.6}, "In 5s": {"electrons_per_atom": 1.1, "centre_eV": -6.1, "lower_mark_eV": -11.3, "upper_mark_eV": -3.4}, "In 5p": {"electrons_per_atom": 1.8, "centre_eV": null, "lower_mark_eV": null, "upper_mark_eV": -1.4}, "Te 5s": {"electrons_per_atom": 1.8, "centre_eV": -10.85, "lower_mark_eV": -11.6, "upper_mark_eV": -7.9}, "Te 5p": {"electrons_per_atom": 4.7, "centre_eV": -2.26, "lower_mark_eV": -4.9, "upper_mark_eV": -0.7}}, "states_at_the_fermi_level_per_eV_per_atom": 0.43, "mean_states_per_eV_per_atom_in_ranges_from_the_fermi_level": {"−1.5 to 0 eV": 0.62, "−0.3 to 0 eV": 0.29, "0 to 0.3 eV": 0.28, "0 to 1.5 eV": 0.086}, "shares_at_the_fermi_level_percent": {"Te 5p": 71, "Ag 4d": 15, "Ba 5d": 4, "In 5p": 2, "Te 5s": 2, "the rest": 6}, "states_at_the_fermi_level_per_eV_per_atom_of_its_element": {"Ag 4d": 0.26, "Ba 5d": 0.13, "In 5s": 0.009, "In 5p": 0.07, "Te 5s": 0.014, "Te 5p": 0.61}}, "ground_state": {"method": "r²SCAN+rVV10", "program": "our DFT code", "energy_above_hull_meV_per_atom": 55, "magnetic_order": "none"}, "notes_on_the_results": {"notes": ["Part of In 5p lies far down, among the s bands, which pull its lower mark down to −10.9 eV, and can pull its centre too, which comes out at −4.80 eV, so neither is given as a value.", "Within 1.5 eV of the Fermi level the density of states, per eV and atom and averaged over about 0.1 eV, is highest (0.87) at −1.30 eV. It stays above half of that from −2.83 to −0.43 eV, which reaches beyond those 1.5 eV. Within 1.5 eV of the Fermi level it is lowest (0.003) at +1.10 eV."]}, "run_times": {"this_property": ["Our DFT code, r²SCAN+rVV10 single point with density of states, 2 runs (8 atoms, 7×7×7 k-mesh, 12×12×12 k-mesh for the density of states): 36 to 39 s each on 16 vCPUs (AMD EPYC).", "Of these, the runs added for the analysis of the shells (methods run: r²SCAN+rVV10) used 10 vCPU-minutes.", "Of these, the runs added for the analysis of the Fermi level (methods run: r²SCAN+rVV10) used 9.6 vCPU-minutes.", "A calculation may also rest on runs that weren't added for it."]}}